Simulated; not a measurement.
{"formula": "Ca3AuZn2", "space_group": "P4/mmm", "property": "plasma frequency and Fermi velocity", "method": {"name": "r²SCAN", "program": "The DFT code and BoltzTraP2 26.3.1", "known_error": "In our tests on 28 metals, its plasma frequencies missed the measured ones by 13% in the median and were mostly too high, most of all in the magnets Fe and FeSn, at 1.7 and 2.6 times the measured."}, "notes": ["BoltzTraP2 interpolated the bands from 889 irreducible k-points. The sums over the Fermi surface are at 300 K, without spin–orbit coupling. The plasma frequency is Drude's, unscreened. All electrons are taken to have one mean free path λ, which isn't calculated. Correlations that make electrons heavier are left out."], "structure": {"cell": {"a": 3.646, "c": 10.844}, "sites": [["Ca", "1a", 0, 0, 0], ["Ca", "2g", 0, 0, 0.3374], ["Au", "1d", 0.5, 0.5, 0.5], ["Zn", "2h", 0.5, 0.5, 0.1649]], "relaxed_in": "r²SCAN", "starting_structure": "a calculated one from the Alexandria database"}, "values": {"plasma_frequency_eV": 5.82, "rms_fermi_velocity_1e5_m_per_s": 6.88, "resistivity_times_mean_free_path_1e-16_ohm_m2": 11.0, "lowest_plasma_frequency_eV": 5.61, "highest_plasma_frequency_eV": 5.93, "resistivity_times_mean_free_path_along_best_axis_1e-16_ohm_m2": 10.5, "resistivity_times_mean_free_path_along_worst_axis_1e-16_ohm_m2": 12.2}, "ground_state": {"method": "r²SCAN", "program": "dft", "energy_above_hull_meV_per_atom": 60, "magnetic_order": "none"}, "notes_on_the_results": {"notes": ["The plasma frequency is 5.93 eV in the ab plane and 5.61 along c, with a root mean square of 5.82. On their own k-mesh, these sums have 0.66 states per eV and atom at the Fermi level.", "The resistivity times λ is 10.5 × 10⁻¹⁶ Ω m² in the ab plane and 12.2 along c, with a harmonic mean of 11.0."]}, "run_times": {"this_property": ["r²SCAN single point with band energies, 2 runs (6 atoms, 324 k-points): 11 s (bands at 60 k-points) and 16 s (bands at 140 k-points) on 4 vCPUs (AMD EPYC).", "r²SCAN single point with band energies, 5 runs (6 atoms, 324 k-points): from 7 s (bands at 320 k-points) to 11 s (bands at 889 k-points) on 16 vCPUs (AMD EPYC), summing to 44 s.", "BoltzTraP2, band interpolation and Boltzmann transport, 4 runs (6 atoms, 7 bands): from 12 s (60 irreducible k-points) to 23 s (355 irreducible k-points) on 4 vCPUs (AMD EPYC), summing to 75 s.", "Together these used 19 vCPU-minutes."]}}